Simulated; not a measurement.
{"formula": "Ba2SrSnO", "space_group": "Imma", "property": "Seebeck coefficient against doping and temperature", "of": {"carriers": "holes"}, "method": {"name": "Boltzmann equation at a constant relaxation time, on r²SCAN's bands with spin–orbit coupling and without rVV10", "program": "The DFT code and BoltzTraP2 26.3.1", "known_error": "In our tests on six undoped semimetals at 300 K, it had the wrong sign in four, and missed the measured coefficients by 9 to 177 μV/K. In later tests with the DFT code on ScAs and WSi₂, whose bands overlap by over 1 eV, it had the right signs, and missed their small coefficients by up to 7 μV/K. Our only test on a doped crystal whose bands overlap by over 0.1 eV in r²SCAN was Cu₃SbSe₄, which is really a semiconductor, and there it missed measured coefficients by up to 340 μV/K."}, "notes": ["BoltzTraP2 interpolated the bands from 324 k-points that symmetry leaves distinct, and misses further points near the edges by about 2 meV.", "Each mass is that of one parabolic band with as many holes and the same conductivity or Seebeck coefficient. Those are of the holes alone, and count the undoped crystal's own among them.", "The values without an axis are for grains of all orientations side by side.", "While one sign of carrier conducts, the coefficient depends on how the relaxation time changes with energy, and not on its length. The second set of values has scattering in proportion to the density of states, which in doped crystals missed measurements by more, nearly always falling short, and sometimes had the wrong sign. Among undoped semimetals it had the measured sign in CoSi, NbP, NbAs, TaAs and ScAs, but on r²SCAN's bands not in Fe₂VAl.", "Doping only moves the Fermi level in the static crystal's bands, which is crude at 10²¹ per cm³. Phonon drag and polarons are left out, and whether the crystal can be so doped or so heated isn't calculated."], "caution": "Some of these results are doubtful; see the notes after them.", "structure": {"cell": {"a": 7.627, "b": 10.451, "c": 7.654}, "sites": [["Ba", "8g", 0.25, 0.0105, 0.25], ["Sr", "4e", 0, 0.25, 0.9766], ["Sn", "4e", 0, 0.25, 0.5057], ["O", "4a", 0, 0, 0]], "relaxed_in": "r²SCAN+rVV10", "starting_structure": "a calculated one, made by putting other elements into a structure from the Materials Project or the Crystallography Open Database and relaxing it with the learned potential PET-OMat"}, "values": {"net_doping_per_cm3": [1e+18, 1e+19, 1e+20, 1e+21], "seebeck_coefficient_microvolt_per_K": {"300 K": [-8, 76, 47, 25], "600 K": [9, 35, 91, 55], "900 K": [12, 24, 97, 82]}, "seebeck_coefficient_with_scattering_by_density_of_states_microvolt_per_K": {"300 K": [5, 15, 10, -25], "600 K": [25, 29, 25, -39], "900 K": [28, 29, 27, -38]}, "seebeck_coefficient_by_axis_microvolt_per_K": {"a": {"300 K": [-25, 31, 62, 34], "600 K": [-28, -1, 111, 70], "900 K": [-19, -4, 110, 100]}, "b": {"300 K": [11, 108, 40, 13], "600 K": [35, 58, 80, 35], "900 K": [34, 44, 88, 58]}, "c": {"300 K": [-37, 30, 65, 34], "600 K": [-32, -3, 114, 71], "900 K": [-20, -4, 113, 102]}}, "conductivity_over_relaxation_time_1e18_per_ohm_m_s": {"300 K": [2.1, 2.4, 11, 44], "600 K": [4.7, 4.8, 10, 42], "900 K": [7.6, 7.6, 10, 39]}, "conductivity_over_relaxation_time_by_axis_1e18_per_ohm_m_s": {"a": {"300 K": [1.5, 1.6, 4.8, 38], "600 K": [2.9, 2.8, 5.2, 36], "900 K": [4.8, 4.8, 6.2, 33]}, "b": {"300 K": [3.4, 4.3, 22, 55], "600 K": [8.4, 8.9, 20, 55], "900 K": [13, 13, 19, 52]}, "c": {"300 K": [1.4, 1.4, 4.7, 38], "600 K": [2.7, 2.7, 5.1, 36], "900 K": [4.7, 4.7, 6.0, 33]}}, "undoped_seebeck_coefficient_microvolt_per_K": {"300 K": -19, "600 K": 6, "900 K": 10}, "undoped_seebeck_coefficient_with_scattering_by_density_of_states_microvolt_per_K": {"300 K": 4, "600 K": 25, "900 K": 28}, "undoped_seebeck_coefficient_by_axis_microvolt_per_K": {"a": {"300 K": -32, "600 K": -31, "900 K": -21}, "b": {"300 K": -2, "600 K": 32, "900 K": 33}, "c": {"300 K": -44, "600 K": -35, "900 K": -21}}, "undoped_conductivity_over_relaxation_time_1e18_per_ohm_m_s": {"300 K": 2.1, "600 K": 4.7, "900 K": 7.6}, "undoped_conductivity_over_relaxation_time_by_axis_1e18_per_ohm_m_s": {"a": {"300 K": 1.5, "600 K": 2.9, "900 K": 4.8}, "b": {"300 K": 3.4, "600 K": 8.4, "900 K": 13}, "c": {"300 K": 1.4, "600 K": 2.7, "900 K": 4.7}}, "undoped_carriers_of_each_sign_per_cm3": {"300 K": 5.8e+18, "600 K": 2e+19, "900 K": 4.5e+19}, "fermi_level_below_the_valence_band_top_eV": {"300 K": [0.09, 0.12, 0.25, 0.56], "600 K": [0.1, 0.11, 0.23, 0.54], "900 K": [0.11, 0.12, 0.21, 0.51]}, "conductivity_mass_in_electron_masses": {"300 K": [0.16, 0.17, 0.27, 0.65], "600 K": [0.22, 0.23, 0.29, 0.67], "900 K": [0.3, 0.3, 0.35, 0.72]}, "seebeck_mass_in_electron_masses": {"300 K": [0.28, 0.35, 0.34, 0.84], "600 K": [0.36, 0.36, 0.4, 0.93], "900 K": [0.43, 0.43, 0.48, 0.96]}, "highest_power_factor_over_relaxation_time_1e10_W_per_m_K2_s": {"300 K": 4.0, "600 K": 13, "900 K": 27}, "doping_at_that_power_factor_per_cm3": {"300 K": 3e+19, "600 K": 1e+21, "900 K": 1e+21}, "seebeck_coefficient_at_that_power_factor_microvolt_per_K": {"300 K": 92, "600 K": 55, "900 K": 82}, "with_a_coefficient_of_at_least_100_microvolt_per_K": {"highest_power_factor_over_relaxation_time_1e10_W_per_m_K2_s": {"300 K": 3.8, "900 K": 20}, "doping_at_that_power_factor_per_cm3": {"300 K": 2e+19, "900 K": 3e+20}, "seebeck_coefficient_at_that_power_factor_microvolt_per_K": {"300 K": 100, "900 K": 100}}, "overlap_of_these_bands_eV": 0.1}, "ground_state": {"method": "r²SCAN+rVV10", "program": "dft", "energy_above_hull_meV_per_atom": 24, "magnetic_order": "none"}, "notes_on_the_results": {"notes": ["The undoped crystal's own electrons and holes change the coefficient by 10 μV/K or more up to 10¹⁹ per cm³ at 300 K, up to 10²⁰ at 600 K and up to 10²⁰ at 900 K, and the second set's often at heavier doping and lower temperature too. Those values, of which some even have their sign reversed, hang on the overlap, and on giving electrons and holes the same relaxation time. r²SCAN can close a real gap. HSE06 gives these bands no gap.", "The bands have an overlap of 0.10 eV, against a gap or overlap of under 0.05 eV without spin–orbit coupling. A narrow gap or an overlap can change much with the method, and these results with it.", "Within 0.3 eV of their top, the valence bands have maxima at Γ (one valley) and at Γ (one valley, 0.28 eV lower).", "If the real crystal has a gap, even HSE06 may leave it too narrow or closed, since the structure was relaxed without one, which can move the bonds that set it.", "The undoped values hang on the overlap, and the coefficient above all on the assumption that electrons and holes have the same relaxation time. At 300 K the two sets disagree even in its sign, so the bands alone don't settle it.", "The highest power factor is sought among the dopings of 10¹⁷ to 10²¹ per cm³ that give the coefficient the carriers' own sign, and leave the Fermi level within 0.5 eV of the overlap. At 600 and 900 K it is still rising at one of those limits. At 300, 600 and 900 K its coefficient is under 100 μV/K in size, so the carriers' own conduction of heat would leave a poor thermoelectric.", "The remaining notes are on the crystal's structure and ground state.", "The ground state's bands, in r²SCAN+rVV10, touch or overlap only slightly, and that functional can close a real gap."]}, "run_times": {"this_property": ["r²SCAN single point, 2 runs (10 atoms): 7 s (3×3×3 k-mesh) and 18 s (5×5×5 k-mesh) on 4 vCPUs (Intel Xeon).", "r²SCAN single point with band energies, 2 runs (10 atoms, 4×4×4 k-mesh): 10 s (bands at 92 k-points) and 19 s (bands at 434 k-points) on 16 vCPUs (AMD EPYC).", "r²SCAN single point with band energies, 2 runs (10 atoms, 4×4×4 k-mesh): 14 s (bands at 15 k-points) and 15 s (bands at 29 k-points) on 4 vCPUs (Intel Xeon).", "r²SCAN+SOC single point with band energies, 4 runs (10 atoms, 4×4×4 k-mesh): from 16 s (bands at 27 k-points) to 50 s (bands at 158 k-points) on 16 vCPUs (AMD EPYC), summing to 2.1 min.", "BoltzTraP2, band interpolation and Boltzmann transport (10 atoms, 12 bands, 324 irreducible k-points): 11 s on 4 vCPUs (AMD EPYC).", "BoltzTraP2, band interpolation and search for valleys (10 atoms, 12 bands, 324 irreducible k-points): 9 s on 4 vCPUs (AMD EPYC).", "Together these used 47 vCPU-minutes."]}}